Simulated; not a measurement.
{"material": "Al0.75Sc0.25N with Zr on 6.25% of the cation sites and compensating vacancies on 2.08% of the cation sites, stress-free", "series": ["Wurtzites with 3 Zr on cation sites and 1 cation vacancy, in a cell of 48 formula units, stress-free: the host changes", "Al0.75Sc0.25N with 3 X on cation sites and 1 cation vacancy, in a cell of 48 formula units, stress-free: the element X changes", "Al0.75Sc0.25N with 3n Zr on cation sites and n cation vacancies, in a cell of 48 formula units, stress-free: the number n changes"], "method": "Plane-wave PAW DFT in our DFT code, with static nuclei, in a neutral periodic cell of 48 formula units, Al32Sc12Zr3N48. Structures were searched with the learned potential PET-MAD, which also proposed the steps, and relaxed on r²SCAN+rVV10's forces at the k-point (¼, ¼, ¼). Values in r²SCAN, PBEsol and LDA are each relaxed again in that functional, on its own lattice, and HSE06's are single points on the r²SCAN+rVV10 structures. Energies, gaps and charges are taken on four k-points that include Γ, after a search for lower electronic states, which also tries spin in the main method, and in the others if the gap is narrow. A gap is between the last filled and the first empty level there, a defect's included. The smooth cutoff is centred at 570 eV, or 510 eV in HSE06. The cell's size and c/a are free, and it keeps its hexagonal shape. The cations are in one fixed quasi-random arrangement. Coordinations are Hoppe's effective ones, with their weighted bond lengths. The dopants' and vacancies' sites aren't searched again in the reversed state, so it can differ in energy. Uniform reversal is a climbing elastic band on which the columns of atoms along c are held in step. The atoms are otherwise free. A barrier is its top over the starting state. That top wasn't tested for a second unstable direction, so a lower way may lie beside it. The polarisation is half the charge that a reversal moves along c, by Berry phases. Those phases, and the images' and the reversed state's energies, are at (¼, ¼, ¼). The steepest slope is the field along c at which the band's own path would run downhill throughout. Nothing is relaxed in a field, so it only estimates the intrinsic coercive field. Real films switch by nuclei and moving walls, at lower fields. The free path holds no atoms, and its barrier depends on the cell's size. It was searched with PET-MAD, on which its way between the saddles rests. The other methods have only the saddle that is highest in the main one.", "known_errors": ["The checks against measurements give mean differences, for r²SCAN+rVV10 unless another method is named. Our marks were set beforehand. A value's is in brackets, and changes between compositions or stresses have to be within 50% of their size, with 80% going the right way.", "The polarisation, against the remanent one of AlScN, AlBN, AlYN, AlGdN, GaScN and ZnMgO films: 7% off on 15 values (mark 10%); the changes are 37% off; 6 of 6 go the right way. This met our marks.", "The steepest slope of a uniform reversal's energy against its polarisation, in stress-free cells, against alloy films' coercive fields: 4.0 times as large on 9 values (mark 50%). This missed our marks. In clamped AlScN it's 6 times. Films switch by nuclei and moving walls.", "That slope's relative changes, against those of coercive fields: the changes are 39% off; 12 of 14 go the right way. This met our marks.", "Barriers have no measured values. Other dopants weren't checked, nor the effects of vacancies.", "VASP's r²SCAN+rVV10 differs by 1% on 6 barriers (of 228 meV per formula unit on average).", "In undoped crystals, on 24 barriers (of 409 meV per formula unit on average), the differences from the RPA are 3% for r²SCAN+rVV10, 4% for r²SCAN, 8% for PBEsol, 4% for LDA and 2% for HSE06.", "The free path is searched twice, the second time harder, and the lower sound one is kept. ", "Our DFT code warns that the Berry phases' mesh is coarse, but 2×2×4 k-points changed 7 polarisations by 0.2% at most.", "Another quasi-random arrangement of the dopants changed 12 uniform barriers by 4% on average, and 19 meV per formula unit at most."], "starting_state": {"r²SCAN+rVV10": {"a_A": 3.276, "c_A": 4.933, "c_over_a": 1.506, "mean_u": 0.4037, "least_and_most_buckling_of_a_column_A": [0.06, 0.59], "volume_per_cation_site_A3": 22.92, "by_element": {"Al": {"coordination": 4.0, "bond_A": 1.902, "bader_charge_e": 2.5}, "Sc": {"coordination": 4.0, "bond_A": 2.086, "bader_charge_e": 1.89}, "Zr": {"coordination": 4.5, "bond_A": 2.104, "bader_charge_e": 2.32}, "N": {"coordination": 3.7, "bond_A": 1.943, "bader_charge_e": -2.28}}}, "gap_eV": {"r²SCAN+rVV10": 2.78, "HSE06": 3.59}}, "uniform_reversal": {"by the layered hexagonal structure": {"motion": "Each buckled layer flattens, and buckles the other way.", "barrier_meV_per_formula_unit": {"r²SCAN+rVV10": 88.4, "r²SCAN": 96.7, "PBEsol": 57.5, "LDA": 53.2, "HSE06": 84.9}, "polarisation_uC_per_cm2": {"r²SCAN+rVV10": 101.5, "r²SCAN": 102.4, "PBEsol": 99.1, "LDA": 99.3}, "steepest_slope_as_a_field_there_and_back_MV_per_cm": {"r²SCAN+rVV10": [13.5, 12.4], "r²SCAN": [14.5, 13.5], "PBEsol": [9.4, 8.7], "LDA": [9.1, 8.2]}, "reversed_state's_energy_meV_per_formula_unit": {"r²SCAN+rVV10": 9.7, "r²SCAN": 9.2, "PBEsol": 8.6, "LDA": 9.6}, "r²SCAN+rVV10": {"anions'_mean_travel_against_the_cations_A": 0.96, "effective_charge_of_an_anion_over_that_travel_e": -3.02, "images": {"charge_switched_uC_per_cm2": [0.0, 6.7, 16.8, 31.8, 53.0, 81.8, 106.4, 127.3, 153.8, 173.1, 186.8, 196.2, 203.1], "energy_meV_per_formula_unit": [0.0, 5.7, 23.7, 51.3, 76.7, 85.7, 86.0, 87.9, 77.7, 54.1, 30.4, 15.1, 9.7], "largest_force_left_eV_per_A": 0.05}}, "top": {"r²SCAN+rVV10": {"a_A": 3.411, "c_A": 4.365, "c_over_a": 1.28, "mean_u": 0.5228, "least_and_most_buckling_of_a_column_A": [-0.13, 0.02], "volume_per_cation_site_A3": 21.99, "by_element": {"Al": {"coordination": 4.2, "bond_A": 1.951, "bader_charge_e": 2.51}, "Sc": {"coordination": 4.6, "bond_A": 2.104, "bader_charge_e": 1.88}, "Zr": {"coordination": 4.7, "bond_A": 2.1, "bader_charge_e": 2.31}, "N": {"coordination": 4.2, "bond_A": 1.991, "bader_charge_e": -2.29}}}, "gap_eV": {"r²SCAN+rVV10": 2.12, "HSE06": 2.92}}}}, "lowest_free_path_found": {"search": "PET-MAD relaxed 10 paths, towards 1 reversed state. The one that was kept, by its r²SCAN+rVV10 top, began as the route by the layered hexagonal structure, taken by single columns. It has 15 high summits in PET-MAD, of which r²SCAN+rVV10 refined 1.", "barrier_meV_per_formula_unit": {"r²SCAN+rVV10": 53.1, "r²SCAN": 52.8, "PBEsol": 46.7, "LDA": 46.4, "HSE06": 50.1}, "r²SCAN+rVV10": {"barrier_eV_per_cell": 2.55, "barrier_over_the_lowest_uniform_one": 0.6, "columns_at_the_top": {"under a fifth of the way": 14, "on their way": 1, "over four fifths of the way": 9}}, "top": {"r²SCAN+rVV10": {"a_A": 3.31, "c_A": 4.835, "c_over_a": 1.461, "mean_u": 0.4819, "least_and_most_buckling_of_a_column_A": [-0.53, 0.53], "volume_per_cation_site_A3": 22.93, "by_element": {"Al": {"coordination": 3.9, "bond_A": 1.899, "bader_charge_e": 2.5}, "Sc": {"coordination": 4.1, "bond_A": 2.098, "bader_charge_e": 1.9}, "Zr": {"coordination": 4.6, "bond_A": 2.113, "bader_charge_e": 2.33}, "N": {"coordination": 3.7, "bond_A": 1.942, "bader_charge_e": -2.29}}}, "gap_eV": {"r²SCAN+rVV10": 2.71, "HSE06": 3.51}}}, "changes": {"from": "AlN with Sc on 25% of the cation sites, stress-free", "the barrier to uniform reversal by the layered hexagonal structure, in meV per formula unit": {"r²SCAN+rVV10": -29.0, "r²SCAN": -30.1, "PBEsol": -27.9, "LDA": -26.6, "HSE06": -30.4, "methods_agree_on_the_sign": "yes"}, "the barrier on the lowest free path found, in meV per formula unit": {"r²SCAN+rVV10": -22.1, "r²SCAN": -20.4, "PBEsol": -24.7, "LDA": -27.0, "HSE06": -22.2, "methods_agree_on_the_sign": "yes"}, "the polarisation that reverses by the layered hexagonal structure, in μC/cm²": {"r²SCAN+rVV10": -15.4, "r²SCAN": -14.9, "PBEsol": -16.5, "LDA": -17.3, "methods_agree_on_the_sign": "yes"}}, "r²SCAN+rVV10_structure_at_the_top_by_the_layered_hexagonal_structure": {"cell_A": [[10.232, 0.0, 0.0], [0.0, 11.815, 0.0], [0.0, 0.0, 8.73]], "fractional_positions": {"Al": "0.9981 0.0029 0.9691; 0.1563 0.2518 0.9695; 0.0008 0.1618 0.2186; 0.1679 0.4091 0.2131; 0.9976 0.0007 0.4680; 0.1586 0.2495 0.4655; 0.9980 0.1625 0.7179; 0.1627 0.4148 0.7206; 0.0009 0.4955 0.9695; 0.1604 0.9235 0.2213; 0.0071 0.4925 0.4668; 0.1645 0.7552 0.4737; 0.9974 0.6675 0.7119; 0.1583 0.9190 0.7148; 0.3274 0.1700 0.2172; 0.4987 0.4116 0.2334; 0.5012 0.2427 0.4602; 0.3290 0.4966 0.9663; 0.5057 0.7544 0.9667; 0.5015 0.9212 0.2211; 0.5022 0.7625 0.4756; 0.5043 0.9193 0.7172; 0.8387 0.2427 0.9732; 0.6695 0.1602 0.2259; 0.6713 0.9976 0.4669; 0.8396 0.2349 0.4653; 0.6706 0.1587 0.7105; 0.8334 0.7542 0.9573; 0.8373 0.9217 0.2227; 0.8332 0.7616 0.4842; 0.6707 0.6766 0.7039; 0.8381 0.9208 0.7159", "Sc": "0.1602 0.7529 0.9640; 0.3281 0.0001 0.9718; 0.5042 0.2505 0.9766; 0.3301 0.9993 0.4691; 0.3277 0.1730 0.7190; 0.5099 0.4163 0.6931; 0.3377 0.6691 0.2195; 0.3274 0.4957 0.4660; 0.3367 0.6700 0.7197; 0.6735 0.9965 0.9731; 0.8297 0.4058 0.2398; 0.6652 0.6687 0.2566", "Zr": "0.9959 0.6679 0.2294; 0.8350 0.4130 0.7070; 0.6651 0.5091 0.9799", "N": "0.9991 0.0020 0.2322; 0.1607 0.2480 0.2292; 0.0034 0.1596 0.4815; 0.1574 0.4075 0.4832; 0.9998 0.0018 0.7324; 0.1470 0.2557 0.7338; 0.9994 0.1643 0.9828; 0.1623 0.4161 0.9791; 0.0114 0.4927 0.2326; 0.1631 0.7629 0.2364; 0.0006 0.6628 0.4854; 0.1509 0.9138 0.4799; 0.0085 0.5069 0.7313; 0.1525 0.7571 0.7252; 0.9840 0.6582 0.9786; 0.1523 0.9225 0.9849; 0.3301 0.0030 0.2288; 0.5012 0.2409 0.2329; 0.3268 0.1759 0.4747; 0.4900 0.3995 0.4666; 0.3295 0.9906 0.7277; 0.5151 0.2409 0.7263; 0.3187 0.1763 0.9848; 0.4903 0.4229 0.9896; 0.3287 0.4888 0.2227; 0.4996 0.7649 0.2370; 0.3329 0.6823 0.4808; 0.5098 0.9215 0.4827; 0.3242 0.4927 0.7336; 0.5117 0.7597 0.7324; 0.3429 0.6646 0.9776; 0.4993 0.9110 0.9845; 0.6694 0.9972 0.2366; 0.8353 0.2303 0.2354; 0.6692 0.1609 0.4755; 0.8641 0.3939 0.4780; 0.6708 0.9975 0.7256; 0.8324 0.2330 0.7300; 0.6806 0.1683 0.9890; 0.8447 0.4063 0.9787; 0.6589 0.4944 0.2204; 0.8356 0.7652 0.2432; 0.6681 0.6958 0.4886; 0.8374 0.9233 0.4844; 0.6761 0.5167 0.7339; 0.8394 0.7558 0.7243; 0.6705 0.6846 0.9789; 0.8486 0.9110 0.9822"}}, "run_times": ["one route's r²SCAN+rVV10 relaxations and elastic bands in our DFT code, with starts and steps from PET-MAD (95 atoms): 871 s on 8 vCPUs (Intel Xeon).", "a search for paths with PET-MAD, and its r²SCAN+rVV10 saddles in our DFT code, 2 runs (95 atoms): 2,592 to 5,123 s each on 16 vCPUs (AMD EPYC).", "r²SCAN+rVV10 single points in our DFT code, with a search for lower electronic states and Bader charges (95 atoms): 557 s on 16 vCPUs (AMD EPYC).", "the phases, bands and saddle relaxed again in r²SCAN, in our DFT code, with steps from PET-MAD (95 atoms): 606 s on 8 vCPUs (AMD EPYC).", "r²SCAN single points in our DFT code, with a search for lower electronic states (95 atoms): 186 s on 16 vCPUs (AMD EPYC).", "the phases, bands and saddle relaxed again in PBEsol, in our DFT code, with steps from PET-MAD (95 atoms): 506 s on 8 vCPUs (AMD EPYC).", "PBEsol single points in our DFT code, with a search for lower electronic states (95 atoms): 58 s on 16 vCPUs (AMD EPYC).", "the phases, bands and saddle relaxed again in LDA, in our DFT code, with steps from PET-MAD (95 atoms): 553 s on 8 vCPUs (AMD EPYC).", "LDA single points in our DFT code, with a search for lower electronic states (95 atoms): 53 s on 16 vCPUs (AMD EPYC).", "HSE06 single points in our DFT code, with a search for lower electronic states (95 atoms): 65 s on one H200.", "r²SCAN+rVV10 single points in our DFT code, with a search for lower electronic states and Berry phases (95 atoms): 325 s on 16 vCPUs (AMD EPYC).", "r²SCAN single points in our DFT code, with a search for lower electronic states and Berry phases (95 atoms): 311 s on 16 vCPUs (AMD EPYC).", "PBEsol single points in our DFT code, with a search for lower electronic states and Berry phases (95 atoms): 96 s on 16 vCPUs (AMD EPYC).", "LDA single points in our DFT code, with a search for lower electronic states and Berry phases (95 atoms): 85 s on 16 vCPUs (AMD EPYC)."]}